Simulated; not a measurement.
{"formula": "BaRh4O8", "space_group": "R-3m", "property": "plasma frequency and Fermi velocity", "method": {"name": "r²SCAN", "program": "The DFT code and BoltzTraP2 26.3.1", "known_error": "In our tests on 28 metals, its plasma frequencies missed the measured ones by 13% in the median and were mostly too high, most of all in the magnets Fe and FeSn, at 1.7 and 2.6 times the measured."}, "notes": ["BoltzTraP2 interpolated the bands from 2090 irreducible k-points. The sums over the Fermi surface are at 300 K, without spin–orbit coupling, averaged over magnetic domains. The plasma frequency is Drude's, unscreened. All electrons are taken to have one mean free path λ, which isn't calculated. Correlations that make electrons heavier are left out.", "These are the figures of the magnetic order that is given, and can change much with that order.", "The remaining notes are on the crystal's structure and ground state.", "Without a U, r²SCAN can turn an insulating oxide or halide with moments into a metal.", "r²SCAN can give a metal moments that are too large, or that the real one lacks, and can choose the wrong order."], "caution": "Some of these results are doubtful; see the notes after them.", "structure": {"cell": {"a": 6.131, "c": 18.284}, "sites": [["Ba", "3a", 0, 0, 0], ["Rh", "3b", 0, 0, 0.5], ["Rh", "9d", 0.5, 0, 0.5], ["O", "6c", 0, 0, 0.2169], ["O", "18h", 0.1658, 0.8342, 0.5542]], "relaxed_in": "r²SCAN", "starting_structure": "a calculated one from the Alexandria database"}, "values": {"plasma_frequency_eV": 1.0, "rms_fermi_velocity_1e5_m_per_s": 1.48, "resistivity_times_mean_free_path_1e-16_ohm_m2": 79.4, "lowest_plasma_frequency_eV": 0.1, "highest_plasma_frequency_eV": 1.22, "resistivity_times_mean_free_path_along_best_axis_1e-16_ohm_m2": 53.2, "resistivity_times_mean_free_path_along_worst_axis_1e-16_ohm_m2": null, "spin_polarisation_of_current_percent": 4}, "ground_state": {"method": "r²SCAN", "program": "dft", "energy_above_hull_meV_per_atom": 61, "magnetic_order": "ferrimagnetic", "kind_of_order_is_decided_in_this_method": false}, "notes_on_the_results": {"notes": ["The plasma frequency is 1.22 eV in the ab plane and 0.10 along c, with a root mean square of 1.00.", "The resistivity times λ is 53.2 × 10⁻¹⁶ Ω m² in the ab plane and 4700 along c, with a harmonic mean of 79.4. A product of over 999 isn't given as a value, since it is only rough, and the k-mesh's noise can make it far too low.", "The mean plasma frequency is 0.72 eV for the spin of the positive moments and 0.69 eV for the spin of the negative moments, which add in squares. In these sums the two spins have 0.12 and 0.15 states per eV and atom, with root-mean-square velocities of 1.59 and 1.38 × 10⁵ m/s. With one relaxation time, the current's spin polarisation is 4%, in favour of the spin of the positive moments.", "A plasma frequency under 0.2 eV may be mostly the k-mesh's noise.", "The remaining notes are on the crystal's structure and ground state.", "The magnetic order is undecided, since the lowest states are too close to rank with confidence."]}, "run_times": {"this_property": ["r²SCAN single point with band energies, 10 runs (13 atoms, 8×8×8 k-mesh, spin-polarised): from 36 s (bands at 300 k-points) to 63 s (bands at 697 k-points) on 16 vCPUs (AMD EPYC), summing to 8.0 min.", "BoltzTraP2, band interpolation and Boltzmann transport, 4 runs (13 atoms, 14 bands): from 5 s (116 irreducible k-points) to 22 s (2,090 irreducible k-points) on 4 vCPUs (Intel Xeon), summing to 41 s.", "Together these used 2.2 vCPU-hours."]}}